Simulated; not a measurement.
{"formula": "BaCmAgPo3", "space_group": "Cmcm", "property": "magnetic ground state among collinear orders", "method": {"name": "r²SCAN+rVV10", "program": "dft", "known_error": "On compounds of Ce, Yb and the actinides in our tests, it told rightly whether a magnet has a net moment or is an antiferromagnet in 29 of 41, and gave moments to 30 of 43 that have no magnetic order."}, "notes": ["The moments are spins alone, and a site's is that within a sphere whose radius is about 0.4 of its atom's shortest bond.", "The values with spin–orbit coupling rest on a further run, with no atom moved and the spins started along c. All the others leave it out.", "Nearly all the compounds of Cm and Po from which the hull is built are copies of like elements' compounds, so a missing competing phase is likelier than usual.", "The ground state's band edges weren't searched for again with spin–orbit coupling, so its gap with that may be too wide. The ground state's two gaps alone don't show whether spin–orbit coupling has inverted the bands.", "Without spin–orbit coupling, the gap in r²SCAN+rVV10 of a compound of Pb, Bi or Po can be far wider than the real one, as it is in PbTe and Bi₂Te₃.", "With spin–orbit coupling a gap in r²SCAN+rVV10 is usually too narrow, unless the bands are inverted, so it needn't be nearer the real one than the gap without."], "caution": "Some of these results are doubtful; see the notes after them.", "structure": {"cell": {"a": 4.631, "b": 15.296, "c": 11.795}, "sites": [["Ba", "4c", 0, 0.2421, 0.25], ["Cm", "4a", 0, 0, 0], ["Ag", "4c", 0, 0.5327, 0.25], ["Po", "4c", 0, 0.9178, 0.25], ["Po", "8f", 0, 0.3571, 0.5521]], "relaxed_in": "r²SCAN+rVV10", "starting_structure": "a guess, made by putting other elements into another crystal's structure, with its cell estimated from like compounds, by learned potentials and a fit to DFT's volumes"}, "values": {"magnetic_order": "antiferromagnetic", "kind_of_order_is_decided_in_this_method": true, "net_moment_μB_per_formula_unit": 0.0, "site_moments_μB": {"Cm": [6.87, -6.87]}, "with_spin_orbit": {"sizes_of_spin_moments_μB": {"Cm": 6.7}}, "without_it_on_the_same_k_points": {"sizes_of_spin_moments_μB": {"Cm": 6.86}}, "list_of_orders": [{"order": "the ground state's order (spins opposed in all of the Cm–Cm pairs at 4.63 Å, none at 5.90 Å and half at 7.99 Å)", "energy_meV_per_magnetic_atom": -0.8}, {"order": "spins opposed in none of the Cm–Cm pairs at 4.63 Å, all at 5.90 Å and all at 7.99 Å", "energy_meV_per_magnetic_atom": -0.6}, {"order": "spins opposed in none of the Cm–Cm pairs at 4.63 Å, all at 5.90 Å and none at 7.99 Å", "energy_meV_per_magnetic_atom": -0.6}, {"order": "spins opposed in all of the Cm–Cm pairs at 4.63 Å, half at 5.90 Å and half at 7.99 Å", "energy_meV_per_magnetic_atom": -0.5}, {"order": "parallel spins", "energy_meV_per_magnetic_atom": 0}]}, "ground_state": {"method": "r²SCAN+rVV10", "program": "dft", "energy_above_hull_meV_per_atom": 0}, "notes_on_the_results": {"notes": ["By their coarse meshes of k-points, the list's energies can be several meV off.", "The lowest orders that were compared lie within 1 meV per magnetic atom of each other, so in this method the crystal would order only below about 10 K, if at all, unless other pairs of spins couple more strongly.", "Spins are opposed in all of the Cm–Cm pairs at 4.63 Å and in none at 5.90 Å. The spins form alternating (110) layers, 4.4 Å apart.", "This is the lowest state found from nine collinear starts. The list's distances and energies, per Cm, are from rougher runs with fewer k-points, on the structure relaxed from parallel spins. With the full k-points, and relaxed only where that promised a gain, this state lies 0.8 meV per Cm below parallel spins. Relaxing this order promised next to no gain, so its structure is the one to which the parallel start relaxed. The list leaves out further states, from −0.5 up."]}}